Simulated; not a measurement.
{"formula": "Na4ReO5", "space_group": "P-1", "property": "a calculation that gave no result", "of": {"calculation": "magnetocrystalline anisotropy", "settings": {"functional": "r2SCAN", "self-consistent": false}}, "method": {"name": "magnetocrystalline anisotropy, for the crystal as relaxed in r²SCAN", "program": "dft"}, "notes": ["The remaining notes are on the crystal's structure and ground state.", "The magnetic orders were compared without spin–orbit coupling, which is strong on Re, and can change which is lowest.", "r²SCAN can choose the wrong magnetic order, or give one to a crystal that really has none."], "caution": "The crystal's structure or ground state is in some doubt; see the notes after the results.", "structure": {"cell": {"a": 5.597, "b": 5.622, "c": 8.457, "alpha": 109.07, "beta": 101.81, "gamma": 101.42}, "sites": [["Na", "1a", 0, 0, 0], ["Na", "1f", 0.5, 0, 0.5], ["Na", "2i", 0.0916, 0.2003, 0.7018], ["Na", "2i", 0.2008, 0.4003, 0.4016], ["Na", "2i", 0.2994, 0.5777, 0.0959], ["Re", "2i", 0.3977, 0.8013, 0.7966], ["O", "2i", 0.1154, 0.6405, 0.8482], ["O", "2i", 0.1895, 0.8127, 0.5913], ["O", "2i", 0.3107, 0.0163, 0.2339], ["O", "2i", 0.3779, 0.1615, 0.9619], ["O", "2i", 0.4412, 0.4705, 0.6778]], "relaxed_in": "r²SCAN", "starting_structure": "a calculated one from the Open Quantum Materials Database"}, "ground_state": {"method": "r²SCAN", "program": "dft", "energy_above_hull_meV_per_atom": 24, "magnetic_order": "ferromagnetic"}, "notes_on_the_results": {"notes": ["The anisotropy is not settled, since second variation couldn't be solved, and self-consistent runs alone aren't made for an order of so low a symmetry. The finest k-mesh has 75 points, with a smearing of 0.05 eV.", "The remaining notes are on the crystal's structure and ground state.", "Without a U, the gap in r²SCAN of a compound with moments on an open d shell can be several times too narrow."]}, "run_times": {"this_calculation": ["r²SCAN single point with force-theorem magnetic anisotropy, stopped by an error (20 atoms, 75 k-points, spin-polarised): 23 s on 16 vCPUs (AMD EPYC).", "r²SCAN single point (20 atoms, 75 k-points, spin-polarised): 21 s on 16 vCPUs (Intel Xeon).", "pymatgen, Ewald sums of magnetic dipoles: 1 s on 4 vCPUs (AMD EPYC).", "Together these used 12 vCPU-minutes."]}}